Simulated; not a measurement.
{"series": "Loss of a proton from M(IV) with 1 × oxalate, at a net charge of +2", "what_changes": "the element M", "about": "These values are gathered from the members' own records, and the series may have further members that aren't given here. A pair of members is compared in the methods that have both. The methods disagree on it if two put it in opposite orders, each by more than any stated margin, and it's otherwise too close to tell if one is within that margin. Signs are counted likewise. A percentage is null where the mean size is within the margin. Agreement between methods doesn't show that they're right.", "quantities": [{"quantity": "pKa, with 12 outer waters", "methods_and_checks": ["Single points in def2-TZVPD and SMD water, with any CCSD(T) in a local approximation (DLPNO) and near its basis limit, on B3LYP-D4's structures and vibrations of the lowest forms that a learned potential proposed, at 25 °C. Any CCSD(T) has ωB97M-V's outer waters. All methods share their arrangements, which scatter by about 6 kJ/mol a solute, so small differences between members may be chance. Against 183 pKa values of complexes and oxoacids that were measured, or follow from measured constants, ωB97M-V's values with 12 outer waters were 1.6 powers of ten off on average (26% of their mean size), with a mean error of −0.3. The other methods' average misses were: PBE0-D3(BJ) 2.2, r²SCAN-D4 2.6, CCSD(T) 2.1 (on 81). Between like-charged cases that differ only in the ion or the ligand, the 1548 changes were off by 55% of their measured mean size, and 90% of the 1221 of a power of ten or more had the right sign. Within one oxidation state, the 563 changes were off by 80% of their measured mean size, and 85% of the 362 of a power of ten or more had the right sign. The check of ωB97M-V, whose marks were 2 powers of ten, 50% and 85%, was missed. ", {"for": ["Ti"], "about": "The local approximation can err more for a metal's oxo ions than for other species. On seven such reactions it was within 0.04 eV of canonical CCSD(T) for four, and off by 1.0, 2.2 and 2.3 powers of ten for the rest, the last being for HMnO₄'s pKa with no outer waters, which it puts at −2.0 against the canonical −4.3 (about 50% off)."}], "members": [{"member": "Ti", "note": "[TiO(C₂H₂O₄)(H₂O)₄]²⁺ ⇌ [Ti(C₂O₄)(OH)(H₂O)₃]⁺ + H₂O + H⁺. Its record lists a doubt.", "ωB97M-V": -3.6, "PBE0-D3(BJ)": -6.7, "r²SCAN-D4": -6.8}, {"member": "Zr", "note": "[Zr(C₂O₄)(H₂O)₆]²⁺ ⇌ [Zr(C₂O₄)(OH)(H₂O)₄]⁺ + H₂O + H⁺.", "ωB97M-V": -0.4, "PBE0-D3(BJ)": -4.5, "r²SCAN-D4": -2.8, "CCSD(T)": -0.4}, {"member": "Ce", "note": "[Ce(C₂O₄)(H₂O)₆]²⁺ ⇌ [Ce(C₂O₄)(OH)(H₂O)₅]⁺ + H⁺.", "ωB97M-V": 5.7, "PBE0-D3(BJ)": 5.2, "r²SCAN-D4": 5.2}, {"member": "Hf", "note": "[Hf(C₂O₄)(H₂O)₆]²⁺ ⇌ [Hf(C₂O₄)(OH)(H₂O)₄]⁺ + H₂O + H⁺.", "ωB97M-V": -0.3, "PBE0-D3(BJ)": -3.0, "r²SCAN-D4": -2.4, "CCSD(T)": -1.2}]}, {"quantity": "pKa, with no outer waters", "methods_and_checks": ["Single points in def2-TZVPD and SMD water, with any CCSD(T) in a local approximation (DLPNO) and near its basis limit, on B3LYP-D4's structures and vibrations of the lowest forms that a learned potential proposed, at 25 °C. Each species' form was chosen by ωB97M-V, allowing for outer waters, and so needn't be its lowest without them, or in another method. Against 184 pKa values of complexes and oxoacids that were measured, or follow from measured constants, ωB97M-V's values with no outer waters were 3.7 powers of ten off on average (61% of their mean size), with a mean error of −1.6. The other methods' average misses were: PBE0-D3(BJ) 3.7, r²SCAN-D4 3.6, LC-ωPBE-D3(BJ) 3.8, CCSD(T) 4.3 (on 98). Between like-charged cases that differ only in the ion or the ligand, the 1583 changes were off by 91% of their measured mean size, and 87% of the 1256 of a power of ten or more had the right sign. Within one oxidation state, the 564 changes were off by 118% of their measured mean size, and 85% of the 363 of a power of ten or more had the right sign. The check of ωB97M-V, whose marks were 2 powers of ten, 50% and 85%, was missed. ", {"for": ["Ti"], "about": "The local approximation can err more for a metal's oxo ions than for other species. On seven such reactions it was within 0.04 eV of canonical CCSD(T) for four, and off by 1.0, 2.2 and 2.3 powers of ten for the rest, the last being for HMnO₄'s pKa with no outer waters, which it puts at −2.0 against the canonical −4.3 (about 50% off)."}], "members": [{"member": "Ti", "note": "[TiO(C₂H₂O₄)(H₂O)₄]²⁺ ⇌ [Ti(C₂O₄)(OH)(H₂O)₃]⁺ + H₂O + H⁺. Its record lists a doubt.", "ωB97M-V": -12.4, "PBE0-D3(BJ)": -11.3, "r²SCAN-D4": -13.9, "LC-ωPBE-D3(BJ)": -9.2}, {"member": "Zr", "note": "[Zr(C₂O₄)(H₂O)₆]²⁺ ⇌ [Zr(C₂O₄)(OH)(H₂O)₄]⁺ + H₂O + H⁺.", "ωB97M-V": -5.9, "PBE0-D3(BJ)": -4.6, "r²SCAN-D4": -4.5, "LC-ωPBE-D3(BJ)": -4.1, "CCSD(T)": -4.3}, {"member": "Ce", "note": "[Ce(C₂O₄)(H₂O)₆]²⁺ ⇌ [Ce(C₂O₄)(OH)(H₂O)₅]⁺ + H⁺.", "ωB97M-V": -4.0, "PBE0-D3(BJ)": -1.2, "r²SCAN-D4": -1.8, "LC-ωPBE-D3(BJ)": -2.0}, {"member": "Hf", "note": "[Hf(C₂O₄)(H₂O)₆]²⁺ ⇌ [Hf(C₂O₄)(OH)(H₂O)₄]⁺ + H₂O + H⁺.", "ωB97M-V": -5.2, "PBE0-D3(BJ)": -3.9, "r²SCAN-D4": -3.9, "LC-ωPBE-D3(BJ)": -3.4, "CCSD(T)": -4.5}]}]}